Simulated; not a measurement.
{"formula": "CrPO4", "space_group": "Pnma", "property": "magnetic ordering temperature, exchange couplings and magnons", "method": {"name": "r²SCAN+U (U = 1 eV on Cr) fit to collinear orders' energies, with a classical Monte Carlo", "program": "The DFT code and UppASD 6.0.2", "known_error": "On oxides and fluorides with a U it was mostly too low, and came within a quarter of the measured ordering temperature for 7 of 9 in our first test but only 1 of 11 in a second, where it gave 0.1 to 2 times the measured one, and it was far too high for a ferromagnetic iodide."}, "notes": ["These values belong to the calculated collinear order, which may well not be the real one, and another order would have others.", "The couplings are from the energies of collinear orders, with the relaxed crystal held. 21 runs were made, in cells of up to 48 atoms. The k-meshes have 20 to 40 points.", "The model leaves out anisotropy, which can hold a collinear order against a small gain.", "The Curie–Weiss temperature is much rougher than an ordering temperature, and can have the wrong sign where couplings compete.", "A coupling's neighbours are the number of such pairs that an atom of its first site has, on average.", "With the same couplings, quantum spins S would have mean-field and Curie–Weiss temperatures (S + 1)/S times as large as these classical ones.", "With a U the couplings and magnons may still be too strong. Classical spins order too low, which can hide that in the temperature.", "The remaining notes are on the crystal's structure and ground state.", "In our tests on oxides, the gap in r²SCAN with a U missed measured ones by 0.5 eV on average, and was about as often too wide as too narrow.", "r²SCAN+U can choose the wrong magnetic order, or give one to a crystal that really has none."], "caution": "Some of these results are doubtful; see the notes after them.", "structure": {"cell": {"a": 9.739, "b": 5.619, "c": 4.694}, "sites": [["Cr", "4c", 0.2307, 0.25, 0.0521], ["P", "4c", 0.4127, 0.25, 0.6146], ["O", "4c", 0.0642, 0.25, 0.8202], ["O", "4c", 0.3884, 0.25, 0.2975], ["O", "8d", 0.1646, 0.5388, 0.2685]], "relaxed_in": "r²SCAN+U (U = 1 eV on Cr)", "starting_structure": "a calculated one from the Alexandria database"}, "values": {"curie_temperature_K": null, "mean_field_temperature_K": null, "curie_weiss_temperature_K": 6.3, "model_keeps_the_order": false, "magnon_bandwidth_meV": null, "mean_spins_with_what_they_induce_μB": {"Cr": 3.0}, "chief_couplings": [{"pair": "Cr–Cr", "distance_Å": 3.68, "neighbours": 4, "J_meV": 0.22}, {"pair": "Cr–Cr", "distance_Å": 4.69, "neighbours": 2, "J_meV": 0.25}, {"pair": "Cr–Cr", "distance_Å": 5.21, "neighbours": 2, "J_meV": 0.23}, {"pair": "Cr–Cr", "distance_Å": 5.32, "neighbours": 2, "J_meV": -0.24}, {"pair": "Cr–Cr", "distance_Å": 5.62, "neighbours": 2, "J_meV": -0.3}, {"pair": "Cr–Cr", "distance_Å": 5.64, "neighbours": 2, "J_meV": 0.45}, {"pair": "Cr–Cr", "distance_Å": 5.97, "neighbours": 2, "J_meV": -0.05}, {"pair": "Cr–Cr", "distance_Å": 7.32, "neighbours": 4, "J_meV": 0.02}]}, "ground_state": {"method": "r²SCAN+U", "program": "dft", "energy_above_hull_meV_per_atom": 28, "magnetic_order": "ferromagnetic", "kind_of_order_is_decided_in_this_method": false}, "notes_on_the_results": {"notes": ["Some of its fitted couplings may be false, so none of these values can be relied on.", "They are fitted to E = −Σ J e·e over pairs of unit vectors, so a positive J favours parallel spins. There are 10 couplings, out to 7.3 Å, which take in those of longer bonds. Of the couplings, 2 are too small to tell from none, and taken as none. The fit misses the energies by 0.01 meV per spin, where those energies span 2.6 meV per spin. With only 7 of the couplings it misses by 0.04, so the others may be standing in for something else, and the results are rough. One of the orders lies 0.35 meV per spin below the calculated order.", "All of one atom's couplings add up to: Cr +1.62 meV.", "Cooled in UppASD, the model ends in a spiral with a period of about 12 Å, 0.38 meV per spin below this order. That gain is 31.9% of the cooled state's energy. In that state the Cr–Cr pairs at 3.68 Å that are parallel in this order have a mean cosine of +0.14, and the Cr–Cr pairs at 5.62 Å that are parallel in this order have a mean cosine of −0.96.", "In a classical Monte Carlo (UppASD) the cooled state orders at 6.3 K, against 9.2 K in mean field. Since that state isn't the collinear order that was calculated, neither of its temperatures is given as a value.", "The fit has strong couplings of opposite signs at about 5.6 Å. They may stand in for a longer bond that it lacks, in which case its ordering temperature and magnons may be far off.", "The remaining notes are on the crystal's structure and ground state.", "The crystal lies 28 meV per atom above another structure of this formula, a measured one (COD 1544344) in space group Imma.", "The magnetic order is undecided, since the lowest states are too close to rank with confidence.", "The gap depends on the order: in r²SCAN+U and on the same k-points, another state, with opposed spins and no net moment, has a gap that is 0.15 eV wider."]}, "run_times": {"this_property": ["r²SCAN+U single point, 4 runs (24 atoms, 40 k-points, spin-polarised): 19 to 25 s each on 4 vCPUs (AMD EPYC), summing to 88 s.", "r²SCAN+U single point, 17 runs (48 atoms, spin-polarised): from 8 s to 21 s (both of those: 24 k-points) on 16 vCPUs, summing to 3.9 min.", "UppASD, classical Heisenberg Monte Carlo temperature scan with the model's ground state (4 spins and 40 couplings per cell, supercells of some thousands of spins): 36 s on 16 vCPUs (AMD EPYC).", "Together these used 77 vCPU-minutes."]}}